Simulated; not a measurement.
{"series": "A film of a tetragonal (P4mm) perovskite-type crystal (001), 17 cation planes thick, ending in AO, at the polar bulk's lattice, between VN(001) electrodes", "what_changes": "the film", "about": "These values are gathered from the members' own records, and the series may have further members that aren't given here. A pair of members is compared in the methods that have both. The methods disagree on it if two put it in opposite orders, each by more than any stated margin, and it's otherwise too close to tell if one is within that margin. Signs are counted likewise. A percentage is null where the mean size is within the margin. Agreement between methods doesn't show that they're right.", "quantities": [{"quantity": "the electron barrier at the top electrode, with the polarisation pointing towards it, with HSE06's band edges, in eV", "methods_and_checks": ["Each is a shorted, periodic stack at 0 K, relaxed in r²SCAN+rVV10 in VASP from one domain, with interfaces that the learned potential PET-MAD proposed. The other methods are single points on that structure. The electrodes are strained onto the film, by amounts and in cells that can differ between members. An alloy is one ordered arrangement. A stack with an electrode of pure Fe, Co or Ni has collinear spin, and any other has no spin, even if it's magnetic. A barrier is the distance from the Fermi level to the film's band edge, extrapolated to its outermost cations along the straight line of the electrostatic potential at its middle's atoms, whose slope is the field. In a polar (001) fluorite that line is fitted with a tail from each face, which falls to 31% a plane, so its field is the one that the middle would have without the faces' distortions. The values with HSE06's edges are r²SCAN+rVV10's, moved by HSE06's shift of the edge in the film's bulk, so for one bulk their changes are r²SCAN+rVV10's own. These ideal interfaces miss our marks against measured ones, which are rough, oxidised and full of defects. Our 52 barriers with HSE06's edges are a mean of 0.6 eV (28%) off, counting three that we couldn't calculate as wholly wrong, and their changes between electrodes 0.47 eV (94%), with 71% of signs right. In GaN the Fermi level always came out too near the valence band, by up to 1.2 eV. In our own tests, HSE06 in the whole stack differed from its edges alone by a mean of 0.15 eV, and by up to 0.7 (25%). An electrode twice as thick moved two stacks' barriers by up to 0.07 eV (3%), and Quantum ESPRESSO matched VASP's PBEsol barriers to a mean of 0.01 eV (under 1%). Faces of nearly the same energy can have very different barriers, and the search can miss a lower one. Between HfO₂, Hf₀.₅Zr₀.₅O₂ and ZrO₂ on one electrode, beyond the usual shift between those films, 30% of the barriers differed by over 0.25 eV (14% of their mean), and the worst by 2.5 eV, which can reverse the change on switching. So such a difference may come from the face that was found, and not from the film or electrode."]}, {"quantity": "the electron barrier at the top electrode, with the polarisation pointing towards it, in eV", "methods_and_checks": ["Each is a shorted, periodic stack at 0 K, relaxed in r²SCAN+rVV10 in VASP from one domain, with interfaces that the learned potential PET-MAD proposed. The other methods are single points on that structure. The electrodes are strained onto the film, by amounts and in cells that can differ between members. An alloy is one ordered arrangement. A stack with an electrode of pure Fe, Co or Ni has collinear spin, and any other has no spin, even if it's magnetic. A barrier is the distance from the Fermi level to the film's band edge, extrapolated to its outermost cations along the straight line of the electrostatic potential at its middle's atoms, whose slope is the field. In a polar (001) fluorite that line is fitted with a tail from each face, which falls to 31% a plane, so its field is the one that the middle would have without the faces' distortions. These ideal interfaces miss our marks against measured ones, which are rough, oxidised and full of defects. Our 52 barriers with HSE06's edges are a mean of 0.6 eV (28%) off, counting three that we couldn't calculate as wholly wrong, and their changes between electrodes 0.47 eV (94%), with 71% of signs right. In GaN the Fermi level always came out too near the valence band, by up to 1.2 eV. In our own tests, HSE06 in the whole stack differed from its edges alone by a mean of 0.15 eV, and by up to 0.7 (25%). An electrode twice as thick moved two stacks' barriers by up to 0.07 eV (3%), and Quantum ESPRESSO matched VASP's PBEsol barriers to a mean of 0.01 eV (under 1%). Faces of nearly the same energy can have very different barriers, and the search can miss a lower one. Between HfO₂, Hf₀.₅Zr₀.₅O₂ and ZrO₂ on one electrode, beyond the usual shift between those films, 30% of the barriers differed by over 0.25 eV (14% of their mean), and the worst by 2.5 eV, which can reverse the change on switching. So such a difference may come from the face that was found, and not from the film or electrode."], "members": [{"member": "BaTiO₃", "note": "Its cell has 16 Å², with an electrode strained by up to 3%. It has doubts on the k-mesh and a barrier that electrons in the film probably pin. ", "r²SCAN+rVV10": 0.07}, {"member": "PbTiO₃", "note": "Its cell has 15 Å², with an electrode strained by up to 5%. It has doubts on the k-mesh. "}, {"member": "PbZr₀.₅Ti₀.₅O₃", "note": "Its cell has 32 Å², with an electrode strained by up to 3%. Symmetry holds its faces, which may be at a saddle point. It has doubts on the k-mesh and spin. ", "r²SCAN+rVV10": 0.61, "LDA": 0.38}]}, {"quantity": "the electron barrier at the top electrode, with the polarisation pointing away from it, with HSE06's band edges, in eV", "methods_and_checks": ["Each is a shorted, periodic stack at 0 K, relaxed in r²SCAN+rVV10 in VASP from one domain, with interfaces that the learned potential PET-MAD proposed. The other methods are single points on that structure. The electrodes are strained onto the film, by amounts and in cells that can differ between members. An alloy is one ordered arrangement. A stack with an electrode of pure Fe, Co or Ni has collinear spin, and any other has no spin, even if it's magnetic. A barrier is the distance from the Fermi level to the film's band edge, extrapolated to its outermost cations along the straight line of the electrostatic potential at its middle's atoms, whose slope is the field. In a polar (001) fluorite that line is fitted with a tail from each face, which falls to 31% a plane, so its field is the one that the middle would have without the faces' distortions. The values with HSE06's edges are r²SCAN+rVV10's, moved by HSE06's shift of the edge in the film's bulk, so for one bulk their changes are r²SCAN+rVV10's own. These ideal interfaces miss our marks against measured ones, which are rough, oxidised and full of defects. Our 52 barriers with HSE06's edges are a mean of 0.6 eV (28%) off, counting three that we couldn't calculate as wholly wrong, and their changes between electrodes 0.47 eV (94%), with 71% of signs right. In GaN the Fermi level always came out too near the valence band, by up to 1.2 eV. In our own tests, HSE06 in the whole stack differed from its edges alone by a mean of 0.15 eV, and by up to 0.7 (25%). An electrode twice as thick moved two stacks' barriers by up to 0.07 eV (3%), and Quantum ESPRESSO matched VASP's PBEsol barriers to a mean of 0.01 eV (under 1%). Faces of nearly the same energy can have very different barriers, and the search can miss a lower one. Between HfO₂, Hf₀.₅Zr₀.₅O₂ and ZrO₂ on one electrode, beyond the usual shift between those films, 30% of the barriers differed by over 0.25 eV (14% of their mean), and the worst by 2.5 eV, which can reverse the change on switching. So such a difference may come from the face that was found, and not from the film or electrode."]}, {"quantity": "the electron barrier at the top electrode, with the polarisation pointing away from it, in eV", "methods_and_checks": ["Each is a shorted, periodic stack at 0 K, relaxed in r²SCAN+rVV10 in VASP from one domain, with interfaces that the learned potential PET-MAD proposed. The other methods are single points on that structure. The electrodes are strained onto the film, by amounts and in cells that can differ between members. An alloy is one ordered arrangement. A stack with an electrode of pure Fe, Co or Ni has collinear spin, and any other has no spin, even if it's magnetic. A barrier is the distance from the Fermi level to the film's band edge, extrapolated to its outermost cations along the straight line of the electrostatic potential at its middle's atoms, whose slope is the field. In a polar (001) fluorite that line is fitted with a tail from each face, which falls to 31% a plane, so its field is the one that the middle would have without the faces' distortions. These ideal interfaces miss our marks against measured ones, which are rough, oxidised and full of defects. Our 52 barriers with HSE06's edges are a mean of 0.6 eV (28%) off, counting three that we couldn't calculate as wholly wrong, and their changes between electrodes 0.47 eV (94%), with 71% of signs right. In GaN the Fermi level always came out too near the valence band, by up to 1.2 eV. In our own tests, HSE06 in the whole stack differed from its edges alone by a mean of 0.15 eV, and by up to 0.7 (25%). An electrode twice as thick moved two stacks' barriers by up to 0.07 eV (3%), and Quantum ESPRESSO matched VASP's PBEsol barriers to a mean of 0.01 eV (under 1%). Faces of nearly the same energy can have very different barriers, and the search can miss a lower one. Between HfO₂, Hf₀.₅Zr₀.₅O₂ and ZrO₂ on one electrode, beyond the usual shift between those films, 30% of the barriers differed by over 0.25 eV (14% of their mean), and the worst by 2.5 eV, which can reverse the change on switching. So such a difference may come from the face that was found, and not from the film or electrode."], "members": [{"member": "BaTiO₃", "note": "Its cell has 16 Å², with an electrode strained by up to 3%. It has doubts on the k-mesh and a barrier that electrons in the film probably pin. ", "PBEsol": -0.46, "LDA": -0.47, "RPBE": -0.44}, {"member": "PbTiO₃", "note": "Its cell has 15 Å², with an electrode strained by up to 5%. It has doubts on the k-mesh. ", "r²SCAN+rVV10": -0.1, "PBEsol": -0.11, "LDA": -0.11, "RPBE": -0.1}, {"member": "PbZr₀.₅Ti₀.₅O₃", "note": "Its cell has 32 Å², with an electrode strained by up to 3%. Symmetry holds its faces, which may be at a saddle point. It has doubts on the k-mesh and spin. ", "PBEsol": -0.13, "LDA": -0.14, "RPBE": -0.13}]}, {"quantity": "the upward polarisation in the film's middle, as a share of the bulk's at the same strain, after relaxing from the upward state", "methods_and_checks": ["Each is a shorted, periodic stack at 0 K, relaxed in r²SCAN+rVV10 in VASP from one domain, with interfaces that the learned potential PET-MAD proposed. The other methods are single points on that structure. The electrodes are strained onto the film, by amounts and in cells that can differ between members. An alloy is one ordered arrangement. A stack with an electrode of pure Fe, Co or Ni has collinear spin, and any other has no spin, even if it's magnetic. The barriers' changes on switching also miss our mark. Eight are a mean of 0.7 eV (130%) from measured ones, which is worse than guessing no change. SrRuO₃'s screening length on BaTiO₃ is 2.1 and 3.4 times two measured ones. An electrode twice as thick moved two stacks' changes by 0.05 eV (14 and 10%). Faces of nearly the same energy can have very different barriers, and the search can miss a lower one. Between HfO₂, Hf₀.₅Zr₀.₅O₂ and ZrO₂ on one electrode, beyond the usual shift between those films, 30% of the barriers differed by over 0.25 eV (14% of their mean), and the worst by 2.5 eV, which can reverse the change on switching. So such a difference may come from the face that was found, and not from the film or electrode."], "members": [{"member": "BaTiO₃", "note": "Its cell has 16 Å², with an electrode strained by up to 3%. It has doubts on the k-mesh and a barrier that electrons in the film probably pin. ", "r²SCAN+rVV10": 1.11}, {"member": "KNbO₃", "note": "Its cell has 16 Å², with an electrode strained by up to 3%. Polarised upwards: Its polar displacements reverse part of the way across, and point inwards on both sides, so its polarisation and field are only means over two opposed domains. It has doubts on a rough line-up. "}, {"member": "PbTiO₃", "note": "Its cell has 15 Å², with an electrode strained by up to 5%. It has doubts on the k-mesh. ", "r²SCAN+rVV10": 1.01}, {"member": "PbZr₀.₅Ti₀.₅O₃", "note": "Its cell has 32 Å², with an electrode strained by up to 3%. Symmetry holds its faces, which may be at a saddle point. It has doubts on the k-mesh and spin. ", "r²SCAN+rVV10": 1.05}]}, {"quantity": "the top electrode's electron barrier with the polarisation pointing away from it, less that with it pointing towards it, in eV", "methods_and_checks": ["Each is a shorted, periodic stack at 0 K, relaxed in r²SCAN+rVV10 in VASP from one domain, with interfaces that the learned potential PET-MAD proposed. The other methods are single points on that structure. The electrodes are strained onto the film, by amounts and in cells that can differ between members. An alloy is one ordered arrangement. A stack with an electrode of pure Fe, Co or Ni has collinear spin, and any other has no spin, even if it's magnetic. A barrier is the distance from the Fermi level to the film's band edge, extrapolated to its outermost cations along the straight line of the electrostatic potential at its middle's atoms, whose slope is the field. In a polar (001) fluorite that line is fitted with a tail from each face, which falls to 31% a plane, so its field is the one that the middle would have without the faces' distortions. A cubic electrode on a perovskite starts from one registry in both polarities, and otherwise each polarity has its own lowest interfaces. A change in their bonding can outweigh the imperfect screening, and reverse the sign. The barriers' changes on switching also miss our mark. Eight are a mean of 0.7 eV (130%) from measured ones, which is worse than guessing no change. SrRuO₃'s screening length on BaTiO₃ is 2.1 and 3.4 times two measured ones. An electrode twice as thick moved two stacks' changes by 0.05 eV (14 and 10%). Faces of nearly the same energy can have very different barriers, and the search can miss a lower one. Between HfO₂, Hf₀.₅Zr₀.₅O₂ and ZrO₂ on one electrode, beyond the usual shift between those films, 30% of the barriers differed by over 0.25 eV (14% of their mean), and the worst by 2.5 eV, which can reverse the change on switching. So such a difference may come from the face that was found, and not from the film or electrode."]}, {"quantity": "the top electrode's effective screening length, in Å", "methods_and_checks": ["Each is a shorted, periodic stack at 0 K, relaxed in r²SCAN+rVV10 in VASP from one domain, with interfaces that the learned potential PET-MAD proposed. The other methods are single points on that structure. The electrodes are strained onto the film, by amounts and in cells that can differ between members. An alloy is one ordered arrangement. A stack with an electrode of pure Fe, Co or Ni has collinear spin, and any other has no spin, even if it's magnetic. A barrier is the distance from the Fermi level to the film's band edge, extrapolated to its outermost cations along the straight line of the electrostatic potential at its middle's atoms, whose slope is the field. In a polar (001) fluorite that line is fitted with a tail from each face, which falls to 31% a plane, so its field is the one that the middle would have without the faces' distortions. The effective screening length is ε₀ times the barrier's change on switching, over the displacement field's. A cubic electrode on a perovskite starts from one registry in both polarities, and otherwise each polarity has its own lowest interfaces. A change in their bonding can outweigh the imperfect screening, and reverse the sign. The barriers' changes on switching also miss our mark. Eight are a mean of 0.7 eV (130%) from measured ones, which is worse than guessing no change. SrRuO₃'s screening length on BaTiO₃ is 2.1 and 3.4 times two measured ones. An electrode twice as thick moved two stacks' changes by 0.05 eV (14 and 10%). Faces of nearly the same energy can have very different barriers, and the search can miss a lower one. Between HfO₂, Hf₀.₅Zr₀.₅O₂ and ZrO₂ on one electrode, beyond the usual shift between those films, 30% of the barriers differed by over 0.25 eV (14% of their mean), and the worst by 2.5 eV, which can reverse the change on switching. So such a difference may come from the face that was found, and not from the film or electrode."]}, {"quantity": "the field along the polarisation, in MV/cm", "methods_and_checks": ["Each is a shorted, periodic stack at 0 K, relaxed in r²SCAN+rVV10 in VASP from one domain, with interfaces that the learned potential PET-MAD proposed. The other methods are single points on that structure. The electrodes are strained onto the film, by amounts and in cells that can differ between members. An alloy is one ordered arrangement. A stack with an electrode of pure Fe, Co or Ni has collinear spin, and any other has no spin, even if it's magnetic. A barrier is the distance from the Fermi level to the film's band edge, extrapolated to its outermost cations along the straight line of the electrostatic potential at its middle's atoms, whose slope is the field. In a polar (001) fluorite that line is fitted with a tail from each face, which falls to 31% a plane, so its field is the one that the middle would have without the faces' distortions. A cubic electrode on a perovskite starts from one registry in both polarities, and otherwise each polarity has its own lowest interfaces. A change in their bonding can outweigh the imperfect screening, and reverse the sign. The barriers' changes on switching also miss our mark. Eight are a mean of 0.7 eV (130%) from measured ones, which is worse than guessing no change. SrRuO₃'s screening length on BaTiO₃ is 2.1 and 3.4 times two measured ones. An electrode twice as thick moved two stacks' changes by 0.05 eV (14 and 10%). Faces of nearly the same energy can have very different barriers, and the search can miss a lower one. Between HfO₂, Hf₀.₅Zr₀.₅O₂ and ZrO₂ on one electrode, beyond the usual shift between those films, 30% of the barriers differed by over 0.25 eV (14% of their mean), and the worst by 2.5 eV, which can reverse the change on switching. So such a difference may come from the face that was found, and not from the film or electrode."]}]}